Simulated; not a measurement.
{"formula": "BiSc2TeO8", "space_group": "Cmmm", "property": "optical response and colour of a metal", "method": {"name": "r²SCAN", "program": "dft", "known_error": "In our tests on 21 metals, its reflectance near 633 nm missed the measured one by 4 percentage points in the median, but by 19 to 28 in copper, TiN and AuAl₂, and in an earlier test by 38 in VN."}, "notes": ["The spectrum is that of independent particles, without local fields or spin–orbit coupling. The free electrons' damping isn't calculated, but taken as 0.1 eV. The transitions between bands are smeared by 0.1 eV, and their lifetimes, which would smooth peaks and dips, are left out.", "A reflectance is a flat surface's at normal incidence, and the colour is that of its mirror reflection in daylight. They and ε are means over polarisations. The film is free-standing and has that mean ε, and the sunlight is AM1.5G. The sphere is far smaller than the wavelength, and a value for a range is a mean over photon energy. The dip is the lowest clear local minimum from 390 to 750 nm, and its place is only rough.", "The lowest plasmon is taken as the first energy at which ε₁ rises through zero with an ε₂ under 2, or under 5 if that zero is sharp. The strongest peak of energy loss can lie far higher.", "The remaining notes are on the crystal's structure and ground state.", "By the formula's charges, its Bi or Te has a partly filled s shell, so in the real crystal those ions may split into two valences and open a gap. In our tests BaBiO₃, SrBiO₃ and BiO₂ were metals with one Bi site, but had gaps in lower forms with two."], "caution": "Some of these results are doubtful; see the notes after them.", "structure": {"cell": {"a": 6.678, "b": 6.851, "c": 6.615}, "sites": [["Bi", "2a", 0, 0, 0], ["Sc", "4l", 0, 0.5, 0.2583], ["Te", "2d", 0, 0, 0.5], ["O", "4g", 0.3205, 0, 0], ["O", "4h", 0.2888, 0, 0.5], ["O", "8n", 0, 0.1912, 0.2842]], "relaxed_in": "r²SCAN", "starting_structure": "a calculated one from the Alexandria database"}, "values": {"unscreened_plasma_energy_of_free_electrons_eV": 2.65, "least_unscreened_plasma_energy_over_polarisations_eV": 0.24, "polarisation_of_plasmon_and_onset": "along a", "lowest_plasmon_eV": 1.89, "interband_onset_eV": 2.14, "width_of_clear_window_above_plasmon_eV": 0.26, "reflectance_percent": {"450 nm": 18, "550 nm": 13, "633 nm": 13, "650 nm": 15}, "permittivity_at_633_nm": {"ε1": 3.8, "ε2": 0.61}, "dip_in_reflectance": {"wavelength_nm": 610, "reflectance_percent": 12}, "interband_ε2": {"0.5 eV": 0.0, "0.75 eV": 0.0, "1 eV": 0.0, "1.25 eV": 0.0, "1.5 eV": 0.08, "2 eV": 0.59, "3 eV": 1.6, "5 eV": 1.9}, "colour_CIELAB": {"L*": 43, "a*": 3, "b*": -10, "C*": 10}, "sunlight_absorbed_by_an_opaque_piece_percent": 73, "daylight_through_a_10_nm_film_percent": 88, "width_of_hyperbolic_range_eV": 1.5, "absorption_of_a_small_sphere_in_water_um2_per_um3": {"400 to 700 nm": 7.7, "700 to 1350 nm": 15}, "mean_interband_ε2_from_800_to_2500_nm": 0.01}, "ground_state": {"method": "r²SCAN", "program": "dft", "energy_above_hull_meV_per_atom": 72, "magnetic_order": "none"}, "notes_on_the_results": {"notes": ["The free electrons' plasma energy is 2.65 eV (4.4 along a, 0.2 along b and 1.3 along c). The plasmon is given for light polarised along a, where the crystal conducts best. With the transitions between bands, the lowest plasmon lies at 1.89 eV, where that polarisation's ε₁ rises through zero and ε₂, with the free electrons' part, is 0.64. By axis, the lowest plasmons are: 1.89 eV along a, none under 8 eV along b and 0.54 eV along c.", "Up to 8 eV, the mean ε₂ of the transitions between bands has local peaks of 2.3 at 2.8 eV and 6.2 at 6.4 eV. For light polarised along a, the ε₂ of the transitions between bands first reaches 1 at 2.14 eV. It stays under 1 from the plasmon up to 2.14 eV, which is a clear window of 0.26 eV.", "At 633 nm, by axis, ε is 0.51 + 0.73i along a, 4.9 + 0.67i along b and 5.9 + 0.43i along c. Depending on the polarisation, it reflects 6% along a, 15% along b and 17% along c, a contrast of 11 points.", "Between 0.5 and 5 eV, a small sphere of it in water absorbs with its most prominent peak at 1.50 eV, where its cross-section for each volume is 86 μm² per μm³ and ε is −3.5 + 0.63i for the polarisation that absorbs most. The sphere's plasmon needs ε₁ near −3.5 and a small ε₂.", "From 0.3 eV, the lowest energy that is looked at, to 1.80 eV the crystal is hyperbolic: ε₁ is negative for one polarisation and positive for another, and in both larger in size than ε₂. The loss matters least at 1.14 eV, where ε is −10 + 1.3i along a, 4.5 + 0.00i along b and 4.4 + 0.11i along c. Its upper end is set by the negative ε₁, and just beyond it ε is −0.56 + 0.59i along a.", "Its free electrons move almost only along one direction. Such a metal often opens a gap by a Peierls distortion, which needs a larger cell or less symmetry than the relaxation allows.", "The remaining notes are on the crystal's structure and ground state.", "The ground state's Fermi level lies about 0.8 eV below a gap of about 1.5 eV, with 1 hole between them for every 12 atoms."]}, "run_times": {"this_property": ["r²SCAN single point with independent-particle optics (12 atoms, 392 k-points, 196-point k-mesh for the optics, 110 bands, k·p interpolation between the k-points): 93 s on 4 vCPUs (Intel Xeon)."]}}